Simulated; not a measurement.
{"material": "RuAl on β-Ga₂O₃(010)", "family": "contacts to zinc oxide and gallium oxide", "design": {"semiconductor": "beta-Ga2O3", "face": "(010)", "contact": "RuAl"}, "name": "RuAl on β-Ga₂O₃(010)", "semiconductor": "beta-Ga2O3", "semiconductor_face": "(010)", "contact": "RuAl", "contact_structure": "CsCl type", "contact_space_group": "Pm-3m", "spin": "none, so any magnetic order is left out", "terminating_element": null, "segregated_element": null, "method": "Periodic cells of alternating semiconductor and contact, each with two interfaces and its own orientation of the contact, which takes the strain. The learned potential PET-MAD chose each cell's endings and arrangement. The DFT code then relaxed all but the semiconductor's middle in r²SCAN (PAW, 480 eV). A barrier joins r²SCAN's Fermi level to the bulk's HSE06 band edges through the electrostatic potential in that middle. It and the interface energy are means of the cell's two interfaces. The interface energy is against the bulk semiconductor and the strained contact, whose strain energy is the learned potential's, at the chemical potentials given, which are in the middle of any range that is left free, and against the pure element for any added atoms. That with no reservoir has each cell at the potentials that favour it least, of those that the two crystals allow. A relaxation has settled once its forces are under 0.12 eV/Å and the next step promises under 0.03 eV, or once they are under 0.35 eV/Å and two steps have gained under 0.03 eV.", "check_against_measurements": {"summary": "This method failed its comparison with measurements on such contacts. Against published electron barriers of 28 contacts on ZnO and β-Ga₂O₃, it was 0.57 eV off (root mean square), and 0.28 eV too low on average. The difference between two contacts was 0.75 eV off, which is worse than the 0.25 eV of predicting none, as it makes barriers vary with the metal far more than measured ones do. Compounds and interface energies are unchecked. That comparison came before the search was made to favour stoichiometric faces, and a rerun of most of its cases was still worse than predicting none. The calculated gaps of ZnO and β-Ga₂O₃ are only 2.50 and 4.19 eV, against a measured 3.35 (as quoted in Allen's thesis, University of Canterbury, 2008) and 4.88 (as quoted by Mock et al., Physical Review B 96, 245205, 2017), so hole barriers are probably too low. So these values are this method's, and aren't known to be a real contact's.", "properties": {}}, "notes": ["with one cell, the barrier is that of the arrangement found, and another search could give a different one", "every interface is clean and at 0 K; the search lets the outer 3 to 4 Å of each crystal mix, which for a reactive metal can take up most or all of the contact, as that may be only 11 Å thick", "the search is short and can miss the lowest arrangement, and the barriers have no image lowering or band bending", "the k-mesh is shifted to leave out the zone's centre, so states at a band's very edge aren't sampled; a negative barrier means that the Fermi level lies in the band, and its size is rough", "in choosing the cells, any more or less O than a stoichiometric face has was priced at whichever end of the semiconductor's range of chemical potentials favours it least"], "caution": "Some of these results are doubtful; see the notes after them.", "electron_barrier_eV": 0.14, "hole_barrier_eV": 4.05, "hse06_band_gap_eV": 4.19, "interface_energy_J_per_m2": 0.82, "interface_energy_with_no_reservoir_J_per_m2": 1.67, "values_are": "means over the cells", "cells_without_a_result": 0, "barrier_standard_error_eV": 0.62, "barrier_standard_error_is": "from the difference between a cell's two interfaces", "chemical_potentials_against_the_elements_eV": {"Ga": -2.61, "O": -1.74, "Ru": -0.71, "Al": -0.71}, "cells": [{"contact_face": "(100)", "contact_strains_percent": [-0.2, -2.6], "area_angstrom2": 69.1, "formula": "Al41Ga63O95Ru32", "electron_barrier_eV": 0.14, "hole_barrier_eV": 4.05, "interface_energy_J_per_m2": 0.82, "rough_electron_barriers_at_the_semiconductors_upper_and_lower_faces_from_the_field_in_its_middle_eV": [0.76, -0.48], "k_mesh": [6, 2, 1], "largest_force_eV_per_angstrom": 0.157, "relaxation_settled": false, "thickest_mixed_layer_angstrom": 0.9, "contact_atoms": 73, "contact_atoms_over_3.6_angstrom_from_the_semiconductors": 51, "structure_from_the_learned_potential": {"lattice_angstrom": [[5.808, 0.0, 0.0], [2.884, 11.902, 0.0], [1.297, 4.873, 38.497]], "species": ["Al", "Al", "Al", "Al", "Al", "Al", "Al", "Al", "Ru", "Ru", "Ru", "Ru", "Ru", "Ru", "Ru", "Ru", "Al", "Al", "Al", "Al", "Al", "Al", "Al", "Al", "O", "Ga", "O", "O", "O", "O", "Ga", "Ga", "Al", "Ga", "O", "O", "Ga", "Ga", "O", "O", "O", "Ga", "O", "O", "O", "O", "O", "O", "O", "Ga", "Ga", "Ga", "Ga", "Ga", "Ga", "Ga", "Ga", "O", "O", "O", "O", "O", "O", "Ga", "Ga", "Ga", "Ga", "O", "O", "O", "O", "O", "O", "Ga", "Ga", "Ga", "Ga", "O", "O", "O", "O", "O", "O", "Ga", "Ga", "Ga", "Ga", "O", "O", "O", "O", "O", "O", "Ga", "Ga", "Ga", "Ga", "O", "O", "O", "O", "O", "O", "Ga", "Ga", "Ga", "Ga", "O", "O", "O", "O", "O", "O", "Ga", "Ga", "Ga", "Ga", "O", "O", "O", "O", "O", "O", "Ga", "Ga", "Ga", "Ga", "O", "O", "O", "O", "O", "O", "Ga", "Ga", "Ga", "Ga", "O", "O", "O", "O", "O", "O", "Ga", "O", "Ga", "Ga", "O", "Ga", "O", "O", "O", "O", "Ga", "Ga", "O", "O", "O", "Ga", "O", "O", "Ga", "O", "O", "O", "Ga", "Ga", "O", "O", "Ga", "Ga", "O", "O", "Ga", "Ga", "O", "O", "O", "O", "O", "O", "Ga", "Ga", "Al", "Al", "Al", "Al", "Al", "Al", "Al", "Al", "Ru", "Ru", "Ru", "Ru", "Ru", "Ru", "Ru", "Ru", "Al", "Al", "Al", "Al", "Al", "Al", "Al", "Al", "Ru", "Ru", "Ru", "Ru", "Ru", "Ru", "Ru", "Ru", "Al", "Al", "Al", "Al", "Al", "Al", "Al", "Al", "Ru", "Ru", "Ru", "Ru", "Ru", "Ru", "Ru", "Ru"], "cartesian_positions_angstrom": [[7.401, 9.978, -15.605], [4.484, 10.006, -15.599], [4.506, 6.993, -15.538], [7.398, 6.998, -15.512], [4.511, 1.138, -15.442], [1.592, 1.125, -15.441], [4.508, 4.0, -15.354], [1.595, 4.019, -15.346], [5.944, 11.465, -14.116], [3.012, 11.485, -14.093], [5.918, 8.52, -14.087], [3.079, 8.528, -14.066], [3.082, 5.586, -13.907], [5.929, 5.544, -13.872], [3.044, 2.496, -13.815], [5.961, 2.484, -13.404], [7.385, 9.918, -12.828], [7.407, 7.138, -12.68], [4.482, 10.084, -12.642], [4.533, 7.244, -12.533], [1.7, 4.174, -12.51], [4.391, 4.101, -12.474], [1.648, 0.762, -12.458], [4.415, 0.81, -12.424], [4.418, 11.283, -11.137], [6.089, 2.722, -10.857], [4.362, 0.229, -10.673], [4.644, 7.52, -10.658], [1.608, 4.21, -10.599], [4.376, 4.131, -10.567], [7.342, 10.188, -10.494], [7.332, 6.205, -10.405], [4.457, 5.845, -10.162], [4.318, 10.933, -9.328], [5.898, 9.886, -9.149], [5.856, 2.08, -9.126], [2.906, 3.85, -9.101], [4.291, 1.104, -9.078], [2.979, 5.922, -9.121], [2.71, 2.011, -9.091], [2.746, 9.998, -9.065], [5.611, 8.027, -9.013], [5.861, 5.959, -9.055], [4.366, 11.852, -7.718], [7.11, 8.038, -7.694], [4.16, 3.987, -7.616], [4.31, 0.054, -7.581], [1.573, 3.883, -7.619], [4.455, 7.945, -7.562], [1.369, 1.863, -7.629], [2.866, 7.054, -7.584], [5.788, 4.788, -7.552], [7.378, 10.055, -7.52], [4.36, 10.862, -6.113], [4.354, 1.103, -6.046], [2.971, 4.055, -6.039], [5.705, 7.838, -6.014], [2.772, 9.925, -6.069], [5.972, 1.964, -6.123], [5.937, 9.836, -6.128], [2.759, 2.062, -6.102], [2.828, 6.001, -6.102], [5.842, 5.907, -6.102], [5.802, 4.873, -4.557], [2.89, 7.029, -4.557], [7.328, 10.013, -4.557], [1.364, 1.888, -4.557], [4.192, 3.996, -4.557], [4.5, 7.906, -4.557], [1.58, 3.888, -4.557], [7.111, 8.013, -4.557], [4.309, 0.045, -4.557], [4.382, 11.857, -4.557], [4.339, 10.824, -3.038], [4.352, 1.078, -3.038], [2.982, 4.062, -3.038], [5.709, 7.839, -3.038], [2.729, 9.947, -3.038], [5.962, 1.955, -3.038], [5.926, 9.839, -3.038], [2.766, 2.062, -3.038], [2.847, 5.996, -3.038], [5.844, 5.906, -3.038], [5.802, 4.873, -1.519], [2.89, 7.029, -1.519], [7.328, 10.013, -1.519], [1.364, 1.888, -1.519], [4.192, 3.996, -1.519], [4.5, 7.906, -1.519], [1.58, 3.888, -1.519], [7.111, 8.013, -1.519], [4.309, 0.045, -1.519], [4.382, 11.857, -1.519], [4.339, 10.824, 0.0], [4.352, 1.078, 0.0], [2.982, 4.062, 0.0], [5.709, 7.839, 0.0], [2.729, 9.947, 0.0], [5.962, 1.955, 0.0], [5.926, 9.839, 0.0], [2.766, 2.062, 0.0], [2.847, 5.996, 0.0], [5.844, 5.906, 0.0], [5.802, 4.873, 1.519], [2.89, 7.029, 1.519], [7.328, 10.013, 1.519], [1.364, 1.888, 1.519], [4.192, 3.996, 1.519], [4.5, 7.906, 1.519], [1.58, 3.888, 1.519], [7.111, 8.013, 1.519], [4.309, 0.045, 1.519], [4.382, 11.857, 1.519], [4.339, 10.824, 3.038], [4.352, 1.078, 3.038], [2.982, 4.062, 3.038], [5.709, 7.839, 3.038], [2.729, 9.947, 3.038], [5.962, 1.955, 3.038], [5.926, 9.839, 3.038], [2.766, 2.062, 3.038], [2.847, 5.996, 3.038], [5.844, 5.906, 3.038], [5.802, 4.873, 4.557], [2.89, 7.029, 4.557], [7.328, 10.013, 4.557], [1.364, 1.888, 4.557], [4.192, 3.996, 4.557], [4.5, 7.906, 4.557], [1.58, 3.888, 4.557], [7.111, 8.013, 4.557], [4.309, 0.045, 4.557], [4.382, 11.857, 4.557], [4.343, 10.834, 6.083], [4.347, 1.064, 6.088], [2.981, 4.048, 6.03], [5.712, 7.854, 6.03], [2.73, 9.957, 6.107], [5.958, 1.946, 6.104], [5.93, 9.848, 6.114], [2.761, 2.052, 6.115], [2.838, 5.987, 6.084], [5.861, 5.917, 6.082], [2.884, 7.033, 7.58], [4.483, 7.932, 7.551], [7.346, 10.045, 7.618], [1.343, 1.856, 7.612], [4.213, 3.973, 7.549], [5.812, 4.871, 7.578], [7.123, 8.045, 7.621], [1.572, 3.855, 7.618], [4.388, 11.843, 7.646], [4.31, 0.06, 7.655], [5.703, 7.865, 8.998], [2.995, 4.039, 8.996], [2.826, 5.976, 9.1], [5.876, 5.929, 9.097], [2.732, 9.972, 9.195], [4.349, 10.852, 9.19], [5.958, 1.934, 9.188], [5.926, 9.852, 9.216], [4.345, 1.046, 9.207], [2.769, 2.051, 9.213], [4.428, 7.876, 10.486], [4.272, 4.025, 10.482], [5.863, 4.895, 10.613], [2.834, 7.01, 10.616], [1.618, 3.908, 10.632], [7.081, 7.998, 10.645], [1.32, 1.92, 10.711], [7.381, 9.984, 10.729], [4.365, 11.888, 10.756], [4.34, 0.022, 10.788], [3.095, 4.152, 11.882], [5.596, 7.752, 11.894], [5.822, 5.91, 12.155], [2.887, 5.989, 12.156], [5.846, 2.261, 12.195], [2.871, 9.656, 12.203], [2.883, 2.269, 12.267], [5.821, 9.639, 12.272], [4.324, 10.887, 12.314], [4.392, 1.042, 12.34], [5.882, 2.87, 13.953], [2.835, 9.028, 13.957], [5.826, 5.87, 13.967], [2.885, 6.026, 13.967], [2.83, 2.796, 14.104], [5.874, 9.1, 14.109], [2.912, 11.882, 14.298], [5.773, 11.884, 14.308], [4.336, 4.414, 15.269], [4.374, 7.477, 15.275], [7.258, 7.456, 15.36], [1.454, 4.433, 15.356], [4.375, 1.489, 15.5], [4.335, 10.378, 15.555], [7.268, 10.402, 15.625], [1.443, 1.483, 15.628], [2.92, 5.953, 16.87], [5.791, 5.944, 16.87], [5.793, 3.037, 16.979], [2.908, 8.844, 16.993], [2.921, 3.02, 16.992], [5.798, 8.861, 17.003], [5.8, 11.886, 17.082], [2.889, 11.887, 17.1], [7.255, 7.402, 18.479], [4.353, 7.401, 18.464], [4.347, 10.367, 18.529], [1.458, 1.498, 18.525], [1.452, 4.496, 18.451], [7.25, 10.368, 18.545], [4.362, 1.503, 18.506], [4.355, 4.496, 18.446], [5.804, 5.973, 20.005], [2.902, 5.97, 20.004], [2.9, 8.88, 20.016], [2.89, 11.856, 20.009], [5.811, 3.008, 19.975], [5.798, 8.88, 20.02], [5.797, 11.854, 20.007], [2.905, 3.009, 19.977], [7.257, 7.444, 21.594], [4.347, 7.445, 21.564], [4.344, 10.367, 21.544], [1.458, 1.465, 21.455], [1.448, 4.495, 21.474], [7.253, 10.354, 21.557], [4.361, 1.466, 21.446], [4.356, 4.486, 21.466]]}, "structure_relaxed_in_r2scan": {"lattice_angstrom": [[5.808, 0.0, 0.0], [2.884, 11.902, 0.0], [1.258, 4.804, 38.534]], "species": ["Al", "Al", "Al", "Al", "Al", "Al", "Al", "Al", "Ru", "Ru", "Ru", "Ru", "Ru", "Ru", "Ru", "Ru", "Al", "Al", "Al", "Al", "Al", "Al", "Al", "Al", "O", "Ga", "O", "O", "O", "O", "Ga", "Ga", "Al", "Ga", "O", "O", "Ga", "Ga", "O", "O", "O", "Ga", "O", "O", "O", "O", "O", "O", "O", "Ga", "Ga", "Ga", "Ga", "Ga", "Ga", "Ga", "Ga", "O", "O", "O", "O", "O", "O", "Ga", "Ga", "Ga", "Ga", "O", "O", "O", "O", "O", "O", "Ga", "Ga", "Ga", "Ga", "O", "O", "O", "O", "O", "O", "Ga", "Ga", "Ga", "Ga", "O", "O", "O", "O", "O", "O", "Ga", "Ga", "Ga", "Ga", "O", "O", "O", "O", "O", "O", "Ga", "Ga", "Ga", "Ga", "O", "O", "O", "O", "O", "O", "Ga", "Ga", "Ga", "Ga", "O", "O", "O", "O", "O", "O", "Ga", "Ga", "Ga", "Ga", "O", "O", "O", "O", "O", "O", "Ga", "Ga", "Ga", "Ga", "O", "O", "O", "O", "O", "O", "Ga", "O", "Ga", "Ga", "O", "Ga", "O", "O", "O", "O", "Ga", "Ga", "O", "O", "O", "Ga", "O", "O", "Ga", "O", "O", "O", "Ga", "Ga", "O", "O", "Ga", "Ga", "O", "O", "Ga", "Ga", "O", "O", "O", "O", "O", "O", "Ga", "Ga", "Al", "Al", "Al", "Al", "Al", "Al", "Al", "Al", "Ru", "Ru", "Ru", "Ru", "Ru", "Ru", "Ru", "Ru", "Al", "Al", "Al", "Al", "Al", "Al", "Al", "Al", "Ru", "Ru", "Ru", "Ru", "Ru", "Ru", "Ru", "Ru", "Al", "Al", "Al", "Al", "Al", "Al", "Al", "Al", "Ru", "Ru", "Ru", "Ru", "Ru", "Ru", "Ru", "Ru"], "cartesian_positions_angstrom": [[7.309, 9.974, -15.619], [4.534, 10.016, -15.619], [4.554, 6.945, -15.554], [7.318, 6.959, -15.508], [4.513, 1.164, -15.431], [1.555, 1.156, -15.42], [4.471, 3.981, -15.305], [1.587, 4.013, -15.28], [5.93, 11.5, -14.105], [2.997, 11.466, -14.126], [5.875, 8.5, -14.09], [3.074, 8.52, -14.134], [3.078, 5.589, -13.883], [5.895, 5.526, -13.803], [3.026, 2.478, -13.784], [5.949, 2.472, -13.303], [7.365, 9.899, -12.856], [7.392, 7.159, -12.74], [4.469, 10.078, -12.674], [4.498, 7.27, -12.508], [1.691, 4.182, -12.479], [4.359, 4.089, -12.433], [1.616, 0.719, -12.443], [4.421, 0.77, -12.406], [4.407, 11.249, -11.102], [6.067, 2.735, -10.843], [4.358, 0.202, -10.647], [4.561, 7.551, -10.624], [1.584, 4.205, -10.551], [4.346, 4.113, -10.506], [7.369, 10.135, -10.496], [7.317, 6.248, -10.431], [4.423, 5.852, -10.186], [4.331, 10.895, -9.307], [5.923, 9.88, -9.08], [5.849, 2.068, -9.102], [2.9, 3.859, -9.102], [4.284, 1.084, -9.079], [2.965, 5.909, -9.101], [2.718, 2.016, -9.032], [2.756, 9.977, -9.027], [5.66, 7.999, -9.058], [5.815, 5.943, -9.052], [4.358, 11.851, -7.701], [7.114, 8.021, -7.605], [4.157, 3.97, -7.582], [4.308, 0.051, -7.564], [1.561, 3.882, -7.583], [4.482, 7.934, -7.574], [1.349, 1.863, -7.639], [2.886, 7.051, -7.6], [5.775, 4.799, -7.571], [7.366, 10.045, -7.528], [4.354, 10.862, -6.124], [4.346, 1.104, -6.056], [2.966, 4.058, -6.062], [5.708, 7.832, -6.052], [2.76, 9.947, -6.048], [5.972, 1.946, -6.097], [5.933, 9.845, -6.084], [2.753, 2.059, -6.059], [2.839, 6.006, -6.091], [5.833, 5.897, -6.088], [5.802, 4.873, -4.557], [2.89, 7.029, -4.557], [7.328, 10.013, -4.557], [1.364, 1.888, -4.557], [4.192, 3.996, -4.557], [4.5, 7.906, -4.557], [1.58, 3.888, -4.557], [7.111, 8.013, -4.557], [4.309, 0.045, -4.557], [4.382, 11.857, -4.557], [4.339, 10.824, -3.038], [4.352, 1.078, -3.038], [2.982, 4.062, -3.038], [5.709, 7.839, -3.038], [2.729, 9.947, -3.038], [5.962, 1.955, -3.038], [5.926, 9.839, -3.038], [2.766, 2.062, -3.038], [2.847, 5.996, -3.038], [5.844, 5.906, -3.038], [5.802, 4.873, -1.519], [2.89, 7.029, -1.519], [7.328, 10.013, -1.519], [1.364, 1.888, -1.519], [4.192, 3.996, -1.519], [4.5, 7.906, -1.519], [1.58, 3.888, -1.519], [7.111, 8.013, -1.519], [4.309, 0.045, -1.519], [4.382, 11.857, -1.519], [4.339, 10.824, 0.0], [4.352, 1.078, 0.0], [2.982, 4.062, 0.0], [5.709, 7.839, 0.0], [2.729, 9.947, 0.0], [5.962, 1.955, 0.0], [5.926, 9.839, 0.0], [2.766, 2.062, 0.0], [2.847, 5.996, 0.0], [5.844, 5.906, 0.0], [5.802, 4.873, 1.519], [2.89, 7.029, 1.519], [7.328, 10.013, 1.519], [1.364, 1.888, 1.519], [4.192, 3.996, 1.519], [4.5, 7.906, 1.519], [1.58, 3.888, 1.519], [7.111, 8.013, 1.519], [4.309, 0.045, 1.519], [4.382, 11.857, 1.519], [4.339, 10.824, 3.038], [4.352, 1.078, 3.038], [2.982, 4.062, 3.038], [5.709, 7.839, 3.038], [2.729, 9.947, 3.038], [5.962, 1.955, 3.038], [5.926, 9.839, 3.038], [2.766, 2.062, 3.038], [2.847, 5.996, 3.038], [5.844, 5.906, 3.038], [5.802, 4.873, 4.557], [2.89, 7.029, 4.557], [7.328, 10.013, 4.557], [1.364, 1.888, 4.557], [4.192, 3.996, 4.557], [4.5, 7.906, 4.557], [1.58, 3.888, 4.557], [7.111, 8.013, 4.557], [4.309, 0.045, 4.557], [4.382, 11.857, 4.557], [4.347, 10.828, 6.083], [4.358, 1.06, 6.112], [2.985, 4.043, 6.086], [5.717, 7.856, 6.05], [2.727, 9.969, 6.085], [5.972, 1.932, 6.087], [5.935, 9.851, 6.068], [2.776, 2.047, 6.073], [2.843, 5.988, 6.066], [5.851, 5.92, 6.062], [2.888, 7.022, 7.58], [4.475, 7.947, 7.528], [7.354, 10.043, 7.632], [1.369, 1.874, 7.632], [4.209, 3.995, 7.586], [5.823, 4.861, 7.566], [7.128, 8.05, 7.577], [1.587, 3.859, 7.566], [4.402, 11.852, 7.602], [4.321, 0.049, 7.657], [5.698, 7.889, 8.992], [3.022, 4.029, 9.126], [2.85, 5.972, 9.075], [5.888, 5.974, 9.031], [2.745, 9.999, 9.176], [4.368, 10.873, 9.154], [5.983, 1.906, 9.16], [5.937, 9.852, 9.158], [4.38, 1.025, 9.242], [2.822, 2.04, 9.15], [4.428, 7.874, 10.468], [4.351, 4.079, 10.555], [5.971, 4.922, 10.532], [2.859, 6.942, 10.625], [1.624, 3.89, 10.474], [7.131, 8.004, 10.6], [1.361, 2.001, 10.723], [7.448, 9.977, 10.761], [4.392, 11.937, 10.656], [4.339, 0.005, 10.831], [3.757, 4.196, 12.302], [5.637, 7.764, 11.844], [5.852, 5.936, 12.086], [2.862, 5.906, 12.118], [5.826, 2.185, 12.155], [2.926, 9.741, 12.204], [2.852, 2.336, 12.187], [5.861, 9.604, 12.24], [4.432, 10.975, 12.232], [4.29, 1.036, 12.414], [5.86, 2.782, 13.906], [2.828, 9.021, 13.946], [5.813, 5.877, 13.91], [2.782, 6.079, 13.904], [2.667, 2.666, 14.033], [5.802, 9.071, 14.111], [2.985, 11.758, 14.371], [5.605, 11.765, 14.348], [4.241, 4.346, 14.932], [4.322, 7.443, 15.231], [7.191, 7.416, 15.321], [1.381, 4.374, 15.359], [4.317, 1.391, 15.306], [4.286, 10.284, 15.8], [7.227, 10.335, 15.588], [1.379, 1.448, 15.699], [2.881, 5.904, 16.774], [5.704, 5.884, 16.782], [5.63, 2.998, 16.909], [2.784, 8.701, 17.004], [2.954, 2.977, 16.92], [5.816, 8.735, 17.021], [5.846, 11.863, 17.1], [2.732, 11.868, 17.125], [7.194, 7.314, 18.514], [4.298, 7.264, 18.442], [4.288, 10.293, 18.425], [1.402, 1.472, 18.439], [1.395, 4.438, 18.334], [7.198, 10.303, 18.678], [4.304, 1.45, 18.653], [4.29, 4.461, 18.479], [5.788, 5.897, 20.036], [2.8, 5.898, 20.028], [2.93, 8.775, 19.987], [2.934, 11.767, 20.042], [5.842, 2.991, 19.979], [5.654, 8.782, 19.995], [5.637, 11.758, 20.034], [2.753, 2.99, 19.983], [7.204, 7.468, 21.593], [4.287, 7.316, 21.591], [4.278, 10.285, 21.636], [1.401, 1.381, 21.573], [1.392, 4.456, 21.569], [7.197, 10.175, 21.504], [4.296, 1.405, 21.317], [4.297, 4.426, 21.41]]}}], "notes_on_the_results": {"notes": ["in cell 1 one or more of the contact's atoms have at least four O neighbours, as in their oxide, which the mixed layer's thickness can miss; the barrier is that of this reacted interface", "the relaxation of cell 1 stopped before it had settled, so those values aren't a fully relaxed interface's", "at electron barriers under 0.31 eV the Fermi level is inside r²SCAN's own conduction band, whose electrons may hold the barrier up", "the search could add or remove atoms at the chemical potentials given, as if from a reservoir, and the interface energy includes what that gained; had the two crystals been their only source, with pure elements left over, the same cells would give 1.67 J/m², or less if those elements reacted in turn", "the valence edge is the highest level on the k-mesh, without spin–orbit coupling, so the gap and the hole barrier may be a little over this method's converged values"]}, "run_times": ["structure search with the learned potential PET-MAD, 2 runs (227 to 231 atoms): 826 to 1,139 s each on 16 vCPUs (AMD EPYC).", "r²SCAN relaxation (231 atoms): 1,465 s on 16 vCPUs (Intel Xeon).", "r²SCAN single point (231 atoms): 2,674 s on 16 vCPUs (Intel Xeon)."]}